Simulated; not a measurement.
{"formula": "Ba3Ag", "space_group": "Immm", "property": "magnetic ground state among collinear orders", "method": {"name": "r²SCAN", "program": "dft", "known_error": "On metals with no moment on V to Ni or in an f shell in our tests, it told rightly whether a magnet has a net moment or is an antiferromagnet in 4 of 7, gave moments to 7 of 18 that have no magnetic order, and made weak magnets' moments several times too large. Its competing phases and elements may have used any of our builds. Put on one zero, their energies agreed within 0.13 meV per atom in nine of ten, but about one magnetic run in fifty ended in another state."}, "notes": ["The moments are spins alone, and a site's is that within a sphere whose radius is about 0.4 of its atom's shortest bond.", "A label such as Ba2 counts that element's sites, in the structure's order.", "The polarisation is averaged over about 0.1 eV.", "r²SCAN can give a metal moments that are too large, or that the real one lacks, and can choose the wrong order."], "caution": "Some of these results are doubtful; see the notes after them.", "structure": {"cell": {"a": 4.306, "b": 6.403, "c": 14.245}, "sites": [["Ba", "2a", 0, 0, 0], ["Ba", "4j", 0.5, 0, 0.3184], ["Ag", "2c", 0.5, 0.5, 0]], "relaxed_in": "r²SCAN", "starting_structure": "a calculated one from the Alexandria database"}, "values": {"magnetic_order": "ferromagnetic", "kind_of_order_is_decided_in_this_method": false, "net_moment_μB_per_formula_unit": 0.54, "magnetisation_T": 0.032, "site_moments_μB": {"Ba2": 0.08}, "spin_polarisation_at_fermi_level_percent": 40, "list_of_orders": [{"order": "parallel spins", "energy_meV_per_magnetic_atom": 0}, {"order": "no moments", "energy_meV_per_magnetic_atom": 40}]}, "ground_state": {"method": "r²SCAN", "program": "dft", "energy_above_hull_meV_per_atom": 43}, "notes_on_the_results": {"notes": ["A rougher run with slight opposed spins ended close enough in energy to parallel spins that those may not be the lowest, so the kind of order isn't decided.", "By their coarse meshes of k-points, the list's energies can be several meV off.", "Another structure of this formula, one from Alexandria in space group Cmcm, lies 33 meV per atom below the crystal.", "This is the lowest state found from seven collinear starts. The list's distances and energies, per magnetic atom, are from rougher runs with fewer k-points, on the structure relaxed from parallel spins. With the two compared states relaxed and with the full k-points, the best other state lies 34 meV per magnetic atom higher. Most of the moment lies outside the spheres of the atoms that count as magnetic, so these energies aren't couplings between those atoms' spins. One rougher run, whose opposed spins are slight within the atomic spheres, ended 11.7 meV per magnetic atom above parallel spins, and isn't counted among the other states. So parallel spins may lead by less or not at all. The atoms that count as magnetic here are 2/3 of the Ba."]}}